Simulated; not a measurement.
{"conductor": "Ru (hcp)", "boundary": "(10-12)[1-210] symmetric tilt boundary", "disorientation_deg": 85, "guest": "Si", "series": ["The resistance that guests add to the (10-12)[1-210] symmetric tilt boundary of Ru (hcp)", "The resistance that Si adds to conductors' grain boundaries"], "method": "Landauer transmission at zero bias between two semi-infinite perfect crystals, from plane-wave PAW DFT in our DFT code, in r²SCAN, PBEsol and LAK (the meta-GGA of Lebeda, Aschebrock and Kümmel), all on one structure. The junction's potential comes from a slab of 62 atoms, with about 15 Å or more of each crystal, k-points that span 38 Å or more, a Gaussian smearing of 0.1 eV and no search for lower electronic states. Each crystal's potential comes from a bulk run of its own. The plane waves fade out smoothly around 450 eV in r²SCAN, 360 eV in PBEsol and 570 eV in LAK. The conductance per area, G, is averaged over the electrons' energies at 300 K, with the atoms at rest, and is summed over 568 inequivalent k-points in r²SCAN, which the program refined. With G₁ and G₂ the perfect crystals' ballistic conductances, the specific resistance is 1/G − (1/G₁ + 1/G₂)/2, a formula that takes the arriving electrons' directions to be randomised. 1 fΩ m² is 10⁻¹⁵ Ω m². Those sizes and methods are of the cell with 5.84 guests per nm². The clean boundary has the same cutoffs, in its own repeat.", "structure_found_by": "The clean boundary is flat, ordered and at 0 K. 2,447 trials on interatomic potentials, ranked by the learned potential PET-MAD, proposed its forms. r²SCAN relaxed the best in a periodic bicrystal, whose boundaries are about 13 Å apart, and this is the lowest that ended soundly, or the simplest that ties with it. It was then set between two perfect crystals at r²SCAN's lattice, which were held at the offset of that bicrystal's grains, and r²SCAN relaxed the 19 Å between them again, in a slab with about 7 Å or more of each. At 1.46 guests per nm², a learned potential proposed the guest's sites, r²SCAN relaxed 7 of them, and the lowest sound one was taken. Each denser cell starts from that site in a smaller repeat, with no new search, so it needn't be the lowest form at its coverage, and whether it would form wasn't calculated. Every cell was relaxed as a bicrystal with guests at one of its two boundaries, whose grains could part and slide, and then between perfect crystals as the clean one was. The guests are an ordered array, and not a random one. The dilute guest had no moment over 0.1 μB, so no cell has spin.", "tests": "On 15 ordered grain boundaries in 11 conductors, 25 Å of each crystal in the slab changed the resistance by at most 0.5%. Relaxing a region about 10 Å thicker around each of those boundaries changed its resistance by at most 2%. As a second code, SIESTA with TBtrans repeated 200 of our smaller ordered boundaries in PBEsol, on the same structures and by the same formula. Of those, 95 had a guest, and 183 were drawn at random. It gave no result on 2 more. Our DFT code's whole resistance differed from SIESTA's by a median 1.3%, and by at most 20%. In seven null tests, in which the guest was the host's own atom in a shaken supercell, the resistance came within 1.5% of the clean boundary's, and our margin for a real change is twice that. Without the refined run, what the guests add in the main method moved by a median 0.2% of the clean boundary's resistance, and by at most 3%, in 51 cells of 19 cases. A null test at copper's coherent twin was then 3.6% off, so without that run the margin is 7% at a boundary that reflects under a tenth.", "lab_check": "We found no usable measurement of what a known amount of an impurity adds to a boundary's resistance. On elemental metals' clean boundaries this method missed its lab check, as in earlier studies, since real polycrystals resisted up to several times as much.", "the_dilute_site": {"about": "In r²SCAN, PBEsol and RPBE, on r²SCAN's structures, scaled to each method's lattice, at a fixed length and at 0 K. A negative energy favours the boundary over the guest's lowest site in the bulk. In 20 tests, twice the area moved such an energy by about 0.04 eV on average (3 to 6% of the mean size), and by 0.2 eV at most. The lab check above isn't of these energies.", "sort": "in place of Ru", "distance_from_the_boundary's_plane_A": 0.0, "segregation_energy_eV": {"r²SCAN": -1.07, "PBEsol": -1.08, "RPBE": -1.0}}, "by_coverage": [{"guests_per_nm2": 1.46, "guests'_spacing_along_their_rows_and_between_those_A": [8.3, 8.2], "doubts": ["Some of these results are doubtful; see the notes after them."], "results": {"r²SCAN": {"specific_resistance_fOhm_m2": 0.55, "conductance_per_fOhm_m2": 0.8899, "perfect_crystal's_ballistic_conductance_per_fOhm_m2": 1.74, "percent_of_channels_reflected": 48.9, "program's_estimate_of_the_k_sum's_error_in_the_conductance_percent": 0.9}, "PBEsol": {"specific_resistance_fOhm_m2": 0.55, "conductance_per_fOhm_m2": 0.8878, "perfect_crystal's_ballistic_conductance_per_fOhm_m2": 1.73, "percent_of_channels_reflected": 48.8, "program's_estimate_of_the_k_sum's_error_in_the_conductance_percent": 0.9}, "LAK": {"specific_resistance_fOhm_m2": 0.556, "conductance_per_fOhm_m2": 0.8865, "perfect_crystal's_ballistic_conductance_per_fOhm_m2": 1.75, "percent_of_channels_reflected": 49.3, "program's_estimate_of_the_k_sum's_error_in_the_conductance_percent": 1.0}}, "clean_boundary's_specific_resistance_fOhm_m2": {"r²SCAN": 0.544, "PBEsol": 0.544, "LAK": 0.55}, "added_resistance_fOhm_m2": {"r²SCAN": 0.006, "PBEsol": 0.005, "LAK": 0.006}, "added_as_percent_of_the_clean": {"r²SCAN": 1, "PBEsol": 1, "LAK": 1}, "agreement": "The change is within our margin of 3% in every method.", "in_r²SCAN": {"guest's_neighbours_within_1.25_times_its_shortest_bonds_A": {"Ru": [2.5, 2.5, 2.5, 2.5, 2.57, 2.57, 2.57, 2.57, 2.63, 2.78, 2.78]}, "widening_over_the_clean_boundary_A": -0.04, "grains'_slide_from_the_start_A": 0.0, "largest_change_in_a_distance_under_3.5_A_from_the_start_A": 0.01, "guest's_Bader_charge_e": 0.51}, "notes_on_the_results": {"doubts": ["In r²SCAN and PBEsol and LAK this cell or the clean one lacks the second, refined self-consistent run, so their difference is less sure.", "In the transmission's longer slab r²SCAN leaves a force of 0.13 eV/Å on a relaxed atom."]}}, {"guests_per_nm2": 2.92, "guests'_spacing_along_their_rows_and_between_those_A": [5.4, 6.3], "doubts": ["Some of these results are doubtful; see the notes after them."], "results": {"r²SCAN": {"specific_resistance_fOhm_m2": 0.561, "conductance_per_fOhm_m2": 0.8801, "perfect_crystal's_ballistic_conductance_per_fOhm_m2": 1.74, "percent_of_channels_reflected": 49.4, "program's_estimate_of_the_k_sum's_error_in_the_conductance_percent": 0.9}, "PBEsol": {"specific_resistance_fOhm_m2": 0.56, "conductance_per_fOhm_m2": 0.8784, "perfect_crystal's_ballistic_conductance_per_fOhm_m2": 1.73, "percent_of_channels_reflected": 49.2, "program's_estimate_of_the_k_sum's_error_in_the_conductance_percent": 0.9}, "LAK": {"specific_resistance_fOhm_m2": 0.566, "conductance_per_fOhm_m2": 0.8781, "perfect_crystal's_ballistic_conductance_per_fOhm_m2": 1.74, "percent_of_channels_reflected": 49.7, "program's_estimate_of_the_k_sum's_error_in_the_conductance_percent": 0.9}}, "clean_boundary's_specific_resistance_fOhm_m2": {"r²SCAN": 0.544, "PBEsol": 0.544, "LAK": 0.55}, "added_resistance_fOhm_m2": {"r²SCAN": 0.017, "PBEsol": 0.016, "LAK": 0.015}, "added_as_percent_of_the_clean": {"r²SCAN": 3, "PBEsol": 3, "LAK": 3}, "agreement": "The change is within our margin of 3% in some of the methods.", "in_r²SCAN": {"guest's_neighbours_within_1.25_times_its_shortest_bonds_A": {"Ru": [2.5, 2.5, 2.5, 2.5, 2.57, 2.57, 2.57, 2.57, 2.64, 2.7, 2.71]}, "widening_over_the_clean_boundary_A": -0.08, "grains'_slide_from_the_start_A": 0.01, "largest_change_in_a_distance_under_3.5_A_from_the_start_A": 0.1, "guest's_Bader_charge_e": 0.52}, "notes_on_the_results": {"doubts": ["In r²SCAN and PBEsol and LAK this cell or the clean one lacks the second, refined self-consistent run, so their difference is less sure.", "In the transmission's longer slab r²SCAN leaves a force of 0.13 eV/Å on a relaxed atom."]}}, {"guests_per_nm2": 5.84, "guests'_spacing_along_their_rows_and_between_those_A": [2.7, 6.3], "doubts": ["Some of these results are doubtful; see the notes after them."], "results": {"r²SCAN": {"specific_resistance_fOhm_m2": 0.566, "conductance_per_fOhm_m2": 0.8773, "perfect_crystal's_ballistic_conductance_per_fOhm_m2": 1.74, "percent_of_channels_reflected": 49.7, "program's_estimate_of_the_k_sum's_error_in_the_conductance_percent": 0.8}, "PBEsol": {"specific_resistance_fOhm_m2": 0.563, "conductance_per_fOhm_m2": 0.8773, "perfect_crystal's_ballistic_conductance_per_fOhm_m2": 1.73, "percent_of_channels_reflected": 49.4, "program's_estimate_of_the_k_sum's_error_in_the_conductance_percent": 0.8}, "LAK": {"specific_resistance_fOhm_m2": 0.572, "conductance_per_fOhm_m2": 0.8738, "perfect_crystal's_ballistic_conductance_per_fOhm_m2": 1.75, "percent_of_channels_reflected": 50.0, "program's_estimate_of_the_k_sum's_error_in_the_conductance_percent": 0.8}}, "clean_boundary's_specific_resistance_fOhm_m2": {"r²SCAN": 0.544, "PBEsol": 0.544, "LAK": 0.55}, "added_resistance_fOhm_m2": {"r²SCAN": 0.022, "PBEsol": 0.019, "LAK": 0.022}, "added_as_percent_of_the_clean": {"r²SCAN": 4, "PBEsol": 4, "LAK": 4}, "agreement": "All 3 methods with a value have it raise the resistance, by 4%.", "in_r²SCAN": {"guest's_neighbours_within_1.25_times_its_shortest_bonds_A": {"Ru": [2.46, 2.46, 2.46, 2.46, 2.54, 2.54, 2.54, 2.54, 2.69], "Si": [2.7, 2.7]}, "widening_over_the_clean_boundary_A": -0.19, "grains'_slide_from_the_start_A": 0.01, "largest_change_in_a_distance_under_3.5_A_from_the_start_A": 0.12, "guest's_Bader_charge_e": 0.65}, "notes_on_the_results": {"doubts": ["In r²SCAN and PBEsol and LAK this cell or the clean one lacks the second, refined self-consistent run, so their difference is less sure.", "In the transmission's longer slab r²SCAN leaves a force of 0.13 eV/Å on a relaxed atom."]}}], "the_boundary": {"about": "In r²SCAN, for the clean boundary in the periodic bicrystal. A bond joins atoms within 3.24 Å. An atom is disturbed if its neighbours lie, as a root mean square, over a tenth of the shortest bond from their places in either grain.", "lattice_constants_A": [2.704, 2.704, 4.262], "energy_J_m2": 0.97, "excess_volume_A3_per_A2": 0.09, "repeat's_area_A2": 17.1, "the_boundary's_plane_is": "a mirror", "disturbed_atoms_per_nm2": 11.7, "net_bonds_missing_per_nm2": 0.0, "shortest_distances_A": {"bicrystal": {"Ru–Ru": 2.53}, "bulk": {"Ru–Ru": 2.64}}}, "structure_at_5.84_guests_per_nm2": {"guest's_place_among_the_atoms_between_counted_from_0": 12, "repeat_in_the_plane_A": [[2.7041, 0.0, 0.0], [0.0, 6.3328, 0.0]], "lower_crystal": {"fills_the_heights_below_A": 3.198, "vectors_A": [[-2.7041, 0.0, 0.0], [0.0, -6.3328, 0.0], [1.352, 1.732, 1.5762]], "atoms_A": [["Ru", 0.0, 4.461, 6.087], ["Ru", 1.352, 3.603, 8.189]]}, "atoms_between_A": [["Ru", 0.0, 4.74, 3.463], ["Ru", 1.352, 2.738, 4.507], ["Ru", 1.352, 0.153, 5.033], ["Ru", 0.0, 4.462, 6.085], ["Ru", 0.0, 1.87, 6.616], ["Ru", 1.352, 6.202, 7.664], ["Ru", 1.352, 3.623, 8.166], ["Ru", 0.0, 1.6, 9.244], ["Ru", 0.0, 5.348, 9.788], ["Ru", 1.352, 3.35, 10.784], ["Ru", 1.352, 0.667, 11.299], ["Ru", 0.0, 5.064, 12.599], ["Si", 0.0, 2.378, 12.599], ["Ru", 1.352, 0.667, 13.899], ["Ru", 1.352, 3.349, 14.413], ["Ru", 0.0, 5.348, 15.41], ["Ru", 0.0, 1.6, 15.954], ["Ru", 1.352, 3.623, 17.031], ["Ru", 1.352, 6.202, 17.534], ["Ru", 0.0, 1.869, 18.581], ["Ru", 0.0, 4.461, 19.113], ["Ru", 1.352, 0.152, 20.165], ["Ru", 1.352, 2.738, 20.691], ["Ru", 0.0, 4.739, 21.735]], "upper_crystal": {"fills_the_heights_above_A": 22.0, "vectors_A": [[2.7041, 0.0, 0.0], [0.0, 6.3328, 0.0], [-1.352, -1.732, 1.5762]], "atoms_A": [["Ru", 1.352, 3.603, 17.009], ["Ru", 0.0, 4.46, 19.11]]}}, "run_times": ["r²SCAN relaxation between two leads, in our DFT code, 2 runs (42 atoms): 48 s each on 16 vCPUs (AMD EPYC).", "r²SCAN relaxation of a bicrystal and its third vector, in our DFT code (128 atoms): 285 s on 32 vCPUs (Intel Xeon).", "r²SCAN relaxation of a bicrystal and its third vector, in our DFT code (128 atoms): 11 s on one H200.", "r²SCAN relaxation between two leads, in our DFT code (168 atoms): 25 s on one H100.", "r²SCAN transmission in our DFT code, 2 runs (124 to 248 atoms): 131 to 315 s each on one H100.", "PBEsol transmission in our DFT code, 2 runs (124 to 248 atoms): 112 to 287 s each on one H100.", "LAK transmission in our DFT code, 2 runs (124 to 248 atoms): 140 to 331 s each on one H100.", "r²SCAN transmission in our DFT code, 2 runs (62 atoms): 333 to 648 s each on 16 vCPUs (AMD EPYC).", "PBEsol transmission in our DFT code, 2 runs (62 atoms): 295 to 353 s each on 16 vCPUs (AMD EPYC).", "LAK transmission in our DFT code, 2 runs (62 atoms): 379 to 1,221 s each on 16 vCPUs (AMD EPYC, Intel Xeon).", "r²SCAN relaxation of a bicrystal and its third vector, in our DFT code, 4 runs (32 to 64 atoms): 30 to 184 s each on 16 vCPUs (AMD EPYC, Intel Xeon).", "r²SCAN relaxation between two leads, in our DFT code (84 atoms): 204 s on 32 vCPUs (Intel Xeon)."]}